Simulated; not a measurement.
{"property": "XPS core-level shifts at a defect", "host": "germanium", "formula": "Ge", "space_group": "Fd-3m", "defect": "S on a site of Ge next to an interstitial F", "symbol": "S_Ge–F_i(+1)", "charge": 1, "series": ["Core-level shifts of S in germanium", "Core-level shifts of F in germanium", "Core-level shifts of the host's atoms around a guest on a site of Ge next to an interstitial F in germanium"], "method": "Every value is calculated by DFT, and not measured, in the plane-wave PAW program VASP 6.6.1. The cell has 216 sites, on the measured lattice (at 298 K, doi:10.1107/S0021889875010965), with one mean-value k-point, a cutoff of 410 eV, a finer grid for the density than usual and the PAW files F, Ge_GW and S_GW. The Ge that gets a hole has Ge_d_GW instead, whose d shell is in the valence, both with the hole and without, but not in the relaxation or the table of atoms. The start is the lowest state of this charge in an earlier search of many sites, shapes and spins, in r²SCAN and HSE06. Its relaxation is in the meta-GGA r²SCAN, as a closed shell. That state's bonds, charges and core levels are used to choose at most three atoms, within 5.5 Å of the defect. On that structure, r²SCAN, the screened hybrid HSE06 and the GGA PBEsol give each one's binding energy as the difference of two total energies (ΔSCF), without and with a whole core hole. Its electron leaves the cell, the valence electrons relax, and the atoms and the other core electrons are held. The hole has no spin, and there is no spin–orbit coupling. Such an energy holds a constant of the PAW file, so only its shift is given, from a reference in the same supercell. Our own code aligns each cell with the perfect one by its far atoms' core levels, and takes out the potential of a charged defect's images, as Kumagai and Oba's point charges (Phys. Rev. B 89, 195205) in the crystal's calculated static permittivity. Bader charges are from critic2, with the smooth valence density summed in the whole density's basins, so they can differ from all-electron ones. The warm-ups start from neutral atoms' density, which in a charged cell draws a harmless warning from VASP's mixer (BRMIX).", "definitions": "A positive shift is to a higher binding energy. It's that between two peaks of one sample, with one Fermi level, in the limit of few defects. A defect that moves the Fermi level also moves all the peaks together, which isn't counted. A charged defect's own potential is counted, with no screening by free carriers or by a nearby defect of the other sign. The initial-state part is from the Kohn–Sham core level in the ground state, and the screening part is the rest, which is negative where the electrons screen the hole better than at the reference. The final state is the one that an SCF with a closed shell reached, and there are no satellites, widths or intensities. Few atoms lie beside a dilute defect, so a shift doesn't show that its peak could be seen. A small v is a vacancy.", "lab_check": "This method missed its lab check, whose mark was a mean miss of 25%. On 36 shifts of a host's atom with one or two known bonds changed, r²SCAN's mean miss was 0.63 eV, or 56% of the measured shifts' mean size (59% in HSE06 and 52% in PBEsol). Of the 34 that were measured at 0.3 eV or more, it gave 33 the right sign and 1 almost no shift, but it gave the smaller shift of Si–H in silicon the wrong sign. All are lines of O, C, Si, Ge or As, so no metal's line was checked, and none was measured at a lone defect in a bulk crystal. They are of the same bond at a surface, at an interface or in a film, where its strain, screening and charge differ. Our shift was too large in 13 of the 14 where our defect was charged (mostly O–H), and too small in 15 of the 22 where it was neutral. On 6 shifts between two forms of a guest, mostly in heavily doped or implanted samples, r²SCAN's mean miss was 2.55 eV (89%), with every sign right. Most of that miss is from two shifts in SiO₂ between forms of opposite charge, which it made about 2.5 times too large.", "known_error": "In our tests in r²SCAN, a cell about twice as large moved 35 shifts at 16 charged defects by a mean 0.02 eV (1.5% of their mean size) and at most 0.08, and 12 shifts at 6 neutral ones by a mean 0.04 eV (6%) and at most 0.15, at a deep defect in silicon. A cutoff of 600 eV with harder PAW files for the light elements moved 20 shifts by a mean 0.01 eV (0.7%). Like atoms' core levels in the perfect cells differ by up to 0.04 eV, and mostly by under 0.01, so a shift of under 0.1 eV means little. Searching 61 defects again, with three times the random moves, found a lower state at 7 of their 183 stable charges (4%).", "notes": ["With one k-point, atoms that should be alike beside a deep defect in silicon can differ in their places and shifts, and the most shifted of them is the one given. This host's narrow gap probably gives it the same error.", "In our tests on a few gas molecules, the frozen core of this PAW file for S made S 2p shifts about 6% larger than all-electron ΔSCF's in PySCF."], "lines": [{"line": "S 2p", "atom": "S1", "which": "the defect's own S", "neighbours_in_r²SCAN": "4 Ge at 2.45 to 3.00 Å", "Bader_charge_in_r²SCAN_e": -0.77, "against": "the line of S_Ge(0) in the same crystal", "note": "With the hole the lowest empty level lies only 0.13 eV in r²SCAN above the highest filled one, at this k-point. So some charge may have fallen towards that hole, or another final state may lie close by, and this shift is less sure.", "shift_eV": {"r²SCAN": 0.64, "HSE06": 0.66}, "no_value": {"PBEsol": "With the core hole, a level was partly filled."}, "agreement_between_methods": "The two methods agree on the sign. They span 0.02 eV, or 3% of their mean size.", "parts_in_r²SCAN_eV": {"initial_state": 0.67, "screening": -0.03}, "alignment_and_images_included_in_r²SCAN_eV": 0.15, "reference_sites_in_r²SCAN": [{"neighbours": "3 Ge at 2.38 Å", "Bader_charge_e": -0.79}]}, {"line": "F 1s", "atom": "F2", "which": "the defect's own F", "neighbours_in_r²SCAN": "1 Ge at 1.90 Å", "Bader_charge_in_r²SCAN_e": -0.81, "against": "the line of F_i(-1) in the same crystal", "shift_eV": {"r²SCAN": 1.9, "HSE06": 1.94}, "no_value": {"PBEsol": "With the core hole, holes spilt into the valence band."}, "agreement_between_methods": "The two methods agree on the sign. They span 0.04 eV, or 2% of their mean size.", "parts_in_r²SCAN_eV": {"initial_state": 1.65, "screening": 0.25}, "alignment_and_images_included_in_r²SCAN_eV": 0.29, "reference_sites_in_r²SCAN": [{"neighbours": "10 Ge at 2.37 to 2.86 Å", "Bader_charge_e": -0.85}]}, {"line": "Ge 2p", "atom": "Ge3", "which": "the Ge whose bonds the defect changes most, or one of several such, which is on or near a site of its own, 1.9 Å from the nearest part of the defect", "neighbours_in_r²SCAN": "1 F at 1.90 Å and 3 Ge at 2.46 Å", "Bader_charge_in_r²SCAN_e": 0.45, "against": "the line of Ge in the perfect crystal", "shift_eV": {"r²SCAN": 0.69, "HSE06": 0.71}, "no_value": {"PBEsol": "With the core hole, holes spilt into the valence band."}, "agreement_between_methods": "The two methods agree on the sign. They span 0.02 eV, or 3% of their mean size.", "parts_in_r²SCAN_eV": {"initial_state": 0.43, "screening": 0.26}, "alignment_and_images_included_in_r²SCAN_eV": 0.16, "reference_sites_in_r²SCAN": [{"neighbours": "4 Ge at 2.45 Å", "Bader_charge_e": 0.0}]}], "structure_in_r²SCAN": {"shape": "One S lies on a 4-fold site of Ge, with 4 Ge at 2.45 to 3.00 Å. One F lies between the sites, with 1 Ge at 1.90 Å. Those two atoms are 4.90 Å apart.", "largest_force_eV_per_Å": 0.04, "triplet_above_the_closed_shell_at_this_structure_and_k_point_eV": 0.56, "references": {"F_i(-1)": "One F lies between the sites, with 10 Ge at 2.37 to 2.86 Å.", "S_Ge(0)": "One S lies between the sites, with 3 Ge at 2.38 Å. A 4-fold site of Ge is empty, 1.08 Å from the S."}, "primitive_cell_Å": ["0.0000 2.8289 -2.8289", "-2.8285 -2.8288 0.0000", "0.0000 2.8289 2.8289"], "supercell_matrix": [[3, 6, 3], [3, 0, 3], [3, 0, -3]], "nearest_image_Å": 17}, "run_times": ["r²SCAN relaxation in VASP, with core levels and a triplet's single point, 3 runs (216 to 217 atoms): 1,543 to 2,688 s each on 16 vCPUs (AMD EPYC, Intel Xeon).", "r²SCAN relaxation of the perfect cell in VASP, with core levels (216 atoms): 403 s on 16 vCPUs (AMD EPYC).", "r²SCAN single point in VASP, and its Bader charges in critic2, 4 runs (216 to 217 atoms): 734 to 1,310 s each on 16 vCPUs (AMD EPYC, Intel Xeon).", "r²SCAN single points without a core hole and with each, in VASP, from a semilocal warm-up, 5 runs (216 to 217 atoms): 935 to 1,897 s each on 16 vCPUs (AMD EPYC, Intel Xeon).", "HSE06 single point without a core hole, in VASP, from a semilocal warm-up, 6 runs (216 to 217 atoms): 1,335 to 3,318 s each on 16 vCPUs (AMD EPYC, Intel Xeon).", "HSE06 single point with a core hole, in VASP, from a semilocal warm-up, 6 runs (216 to 217 atoms): 1,567 to 2,479 s each on 16 vCPUs (AMD EPYC).", "PBEsol single points without a core hole and with each, in VASP, from a semilocal warm-up, 5 runs (216 to 217 atoms): 379 to 1,223 s each on 16 vCPUs (AMD EPYC).", "PBEsol single point without a core hole, in VASP, from a semilocal warm-up (216 atoms): 180 s on 16 vCPUs (AMD EPYC)."]}